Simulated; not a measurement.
{"formula": "SrCaPtZn", "space_group": "Amm2", "property": "optical response and colour of a metal", "method": {"name": "r²SCAN", "program": "dft", "known_error": "In our tests on 21 metals, its reflectance near 633 nm missed the measured one by 4 percentage points in the median, but by 19 to 28 in copper, TiN and AuAl₂, and in an earlier test by 38 in VN."}, "notes": ["The spectrum is that of independent particles, without local fields or spin–orbit coupling. The free electrons' damping isn't calculated, but taken as 0.1 eV. The transitions between bands are smeared by 0.1 eV, and their lifetimes, which would smooth peaks and dips, are left out.", "A reflectance is a flat surface's at normal incidence, and the colour is that of its mirror reflection in daylight. They and ε are means over polarisations. The film is free-standing and has that mean ε, and the sunlight is AM1.5G. The sphere is far smaller than the wavelength, and a value for a range is a mean over photon energy. The dip is the lowest clear local minimum from 390 to 750 nm, and its place is only rough.", "The lowest plasmon is taken as the first energy at which ε₁ rises through zero with an ε₂ under 2, or under 5 if that zero is sharp. The strongest peak of energy loss can lie far higher."], "structure": {"cell": {"a": 4.35, "b": 4.365, "c": 11.163}, "sites": [["Sr", "2a", 0, 0, 0], ["Ca", "2b", 0.5, 0, 0.2846], ["Pt", "2a", 0, 0, 0.7113], ["Zn", "2b", 0.5, 0, 0.5939]], "relaxed_in": "r²SCAN", "starting_structure": "a calculated one from the Alexandria database"}, "values": {"unscreened_plasma_energy_of_free_electrons_eV": 3.87, "least_unscreened_plasma_energy_over_polarisations_eV": 3.06, "polarisation_of_plasmon_and_onset": "along a", "lowest_plasmon_eV": 6.67, "interband_onset_eV": null, "reflectance_percent": {"450 nm": 47, "550 nm": 51, "633 nm": 49, "650 nm": 48}, "permittivity_at_633_nm": {"ε1": -2.8, "ε2": 13}, "dip_in_reflectance": {"wavelength_nm": 660, "reflectance_percent": 48}, "interband_ε2": {"0.5 eV": 51, "0.75 eV": 36, "1 eV": 24, "1.25 eV": 20, "1.5 eV": 14, "2 eV": 13, "3 eV": 6.2, "5 eV": 3.2}, "plasmonic_quality_−ε1/ε2_at_633_nm": 0.21, "colour_CIELAB": {"L*": 77, "a*": -1, "b*": 3, "C*": 4}, "sunlight_absorbed_by_an_opaque_piece_percent": 43, "daylight_through_a_10_nm_film_percent": 39, "width_of_hyperbolic_range_eV": 0.0, "absorption_of_a_small_sphere_in_water_um2_per_um3": {"400 to 700 nm": 28, "700 to 1350 nm": 8.7}, "mean_interband_ε2_from_800_to_2500_nm": 27}, "ground_state": {"method": "r²SCAN", "program": "dft", "energy_above_hull_meV_per_atom": 23, "magnetic_order": "none"}, "notes_on_the_results": {"notes": ["The free electrons' plasma energy is 3.87 eV (4.6 along a, 3.8 along b and 3.1 along c). The plasmon is given for light polarised along a, where the crystal conducts best. With the transitions between bands, the lowest plasmon lies at 6.67 eV, where that polarisation's ε₁ rises through zero and ε₂, with the free electrons' part, is 1.7. By axis, the lowest plasmons are: 6.67 eV along a, none under 8 eV (a zero at 1.83 eV is too damped) along b and 7.26 eV (a zero at 0.59 eV is too damped) along c.", "For light polarised along a, the ε₂ of the transitions between bands is already over 1 at 0.3 eV, the lowest energy that is looked at, so no onset is given. A clear window, in which it stays under 1 just above the plasmon, is looked for only where the plasmon lies under 5 eV.", "At 633 nm, by axis, ε is −7.0 + 19i along a, 1.1 + 8.4i along b and −2.4 + 11i along c. Depending on the polarisation, it reflects 61% along a, 37% along b and 49% along c, a contrast of 24 points.", "Between 0.5 and 5 eV, a small sphere of it in water absorbs with its most prominent peak at 4.88 eV, where its cross-section for each volume is 124 μm² per μm³ and ε is −2.4 + 2.3i for the polarisation that absorbs most. The sphere's plasmon needs ε₁ near −3.5 and a small ε₂.", "From 5.04 eV to 6.23 eV, ε₁ is negative for one polarisation and positive for another, and that is the widest of several such stretches. But to count as hyperbolic it has to be larger in size than ε₂ in both, and no such range is 0.05 eV wide. Within that stretch it comes nearest at 5.20 eV, where ε is −1.3 + 2.2i along a, 0.54 + 3.3i along b and −2.5 + 4.0i along c."]}, "run_times": {"this_property": ["r²SCAN single point with independent-particle optics (4 atoms, 576 k-points, 288-point k-mesh for the optics, 71 bands, k·p interpolation between the k-points): 52 s on 4 vCPUs (AMD EPYC)."]}}